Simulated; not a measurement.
{"formula": "NH4(C2HO4)(C2H2O4)·2H2O", "space_group": "P-1", "property": "relaxed structure and formation energy", "method": {"name": "r²SCAN+rVV10", "program": "dft", "known_error": "On molecular and organic crystals with hydrogen in our tests, none with a Hubbard U, it put 14 formation energies 0.1 eV per atom below their measured enthalpies, and made volumes 5% too small, on average. Its competing phases and elements may have used any of our builds. Put on one zero, their energies agreed within 0.13 meV per atom in nine of ten, but about one magnetic run in fifty ended in another state."}, "notes": ["The hull is built from a list of measured and predicted phases of these elements, in the same method. Most of those were relaxed by a learned potential and then loosely by DFT, which in a few left the potential's cell as it was.", "The formation energy leaves out zero-point energy, which matters with so much hydrogen, and in our tests those of compounds rich in N–H bonds lay 0.06 to 0.19 eV per atom below their measured enthalpies.", "The cohesive energy is relative to free atoms, and not to free molecules.", "A label such as C1 counts that element's sites, in the structure's order.", "The formation energy is relative to graphite, H₂ molecules, O₂ molecules and N₂ molecules.", "Our list of phases has no other structure of this formula, so none was compared.", "In a crystal of molecules, the gap in r²SCAN+rVV10 was typically 35 to 45% narrower than by G₀W₀ in our tests."], "structure": {"cell": {"a": 6.034, "b": 7.142, "c": 10.324, "alpha": 95.76, "beta": 99.48, "gamma": 94.74}, "sites": [["C", "2i", 0.0042, 0.0484, 0.4368], ["C", "2i", 0.0832, 0.5097, 0.5659], ["C", "2i", 0.2273, 0.9297, 0.9579], ["C", "2i", 0.2514, 0.8211, 0.0813], ["H", "2i", 0.1315, 0.4251, 0.7464], ["H", "2i", 0.1656, 0.93, 0.7403], ["H", "2i", 0.2366, 0.5129, 0.9267], ["H", "2i", 0.2339, 0.2925, 0.2816], ["H", "2i", 0.2651, 0.2974, 0.8886], ["H", "2i", 0.2932, 0.4693, 0.1913], ["H", "2i", 0.3314, 0.2445, 0.1417], ["H", "2i", 0.3542, 0.6981, 0.4381], ["H", "2i", 0.3585, 0.8506, 0.2725], ["H", "2i", 0.4087, 0.2017, 0.5707], ["H", "2i", 0.5002, 0.3671, 0.2768], ["O", "2i", 0.0074, 0.4204, 0.654], ["O", "2i", 0.1667, 0.0063, 0.6552], ["O", "2i", 0.1623, 0.1655, 0.4314], ["O", "2i", 0.1749, 0.8278, 0.8487], ["O", "2i", 0.2124, 0.6484, 0.0701], ["O", "2i", 0.2622, 0.1059, 0.9769], ["O", "2i", 0.2664, 0.6044, 0.5784], ["O", "2i", 0.2757, 0.4229, 0.8571], ["O", "2i", 0.3155, 0.9292, 0.1918], ["O", "2i", 0.4456, 0.7475, 0.3768], ["N", "2i", 0.3394, 0.3439, 0.2225]], "relaxed_in": "r²SCAN+rVV10", "before_relaxation": {"source": "a measured one from the Crystallography Open Database", "space_group": "P-1", "cell": {"a": 6.339, "b": 7.223, "c": 10.553, "alpha": 94.17, "beta": 100.27, "gamma": 97.7}, "sites": [["C", "2i", 0.0066, 0.0474, 0.4371], ["C", "2i", 0.0814, 0.509, 0.5644], ["C", "2i", 0.2249, 0.936, 0.9582], ["C", "2i", 0.2557, 0.8239, 0.0781], ["H", "2i", 0.107, 0.429, 0.7373], ["H", "2i", 0.153, 0.946, 0.7391], ["H", "2i", 0.245, 0.497, 0.917], ["H", "2i", 0.26, 0.3, 0.2804], ["H", "2i", 0.261, 0.314, 0.8826], ["H", "2i", 0.295, 0.443, 0.188], ["H", "2i", 0.315, 0.25, 0.1599], ["H", "2i", 0.362, 0.718, 0.437], ["H", "2i", 0.366, 0.857, 0.2592], ["H", "2i", 0.43, 0.196, 0.5784], ["H", "2i", 0.473, 0.367, 0.2685], ["O", "2i", 0.0015, 0.4229, 0.6521], ["O", "2i", 0.1582, 0.0098, 0.6541], ["O", "2i", 0.1615, 0.1653, 0.4322], ["O", "2i", 0.1666, 0.8372, 0.8511], ["O", "2i", 0.2264, 0.6534, 0.0676], ["O", "2i", 0.2621, 0.1095, 0.9776], ["O", "2i", 0.262, 0.5979, 0.5764], ["O", "2i", 0.2684, 0.4285, 0.8548], ["O", "2i", 0.316, 0.9304, 0.1864], ["O", "2i", 0.4442, 0.7523, 0.374], ["N", "2i", 0.3414, 0.3441, 0.2244]]}}, "values": {"formation_energy_eV_per_atom": -1.012, "energy_above_hull_meV_per_atom": 48, "cohesive_energy_eV_per_atom": 4.47, "band_gap_eV": 3.66, "gap_is_direct": true, "least_direct_gap_eV": 3.66, "density_g_per_cm3": 1.78, "volume_Å3_per_atom": 8.35, "magnetic_order": "none", "dimensions_of_bonding": 0, "is_polar": false, "nearest_neighbours_Å": {"H–O": 0.97, "H–N": 1.02, "C–O": 1.23}, "neighbours": {"C1, C2, C3 and C4": "2 O at 1.23 to 1.29 Å (125 to 127° apart) and 1 C at 1.54 to 1.55 Å", "H1, H2 and H9": "2 O (1 at 1.06 to 1.11 and 1 at 1.32 to 1.42 Å) (172 to 177° apart)", "H3 and H5": "1 O at 0.98 to 0.99 Å, facing 1 O at 1.72 Å (O–H···O 168°)", "H4, H6, H7 and H11": "1 N at 1.02 to 1.03 Å, facing 1 O at 1.85 to 1.96 Å (N–H···O 155 to 165°)", "H8 and H10": "1 O at 0.97 to 0.98 Å, facing 1 O at 1.79 to 1.87 Å (O–H···O 160 to 163°)", "O1, O2 and O9": "1 H at 1.06 to 1.11 Å and 1 C at 1.28 to 1.29 Å", "O3, O5, O6 and O7": "1 C at 1.23 to 1.25 Å", "O4": "1 C at 1.26 Å and 1 H at 1.39 Å", "O8": "3 H (1 at 0.98, 1 at 0.99 and 1 at 1.32 Å)", "O10": "3 H (1 at 0.97, 1 at 0.98 and 1 at 1.42 Å)", "N": "4 H (1 at 1.02 and 3 at 1.03 Å)"}, "lowest_mixture_of_other_formulas": [{"formula": "NH4HCO3", "space_group": "Pccn", "share_of_atoms": 0.385, "formation_energy_eV_per_atom": -0.965, "structure_is_from": "the Materials Project"}, {"formula": "H2O", "space_group": "R-3", "share_of_atoms": 0.346, "formation_energy_eV_per_atom": -1.067, "structure_is_from": "the Materials Project"}, {"formula": "CO2", "space_group": "Pa-3", "share_of_atoms": 0.231, "formation_energy_eV_per_atom": -1.384, "structure_is_from": "the Materials Project"}, {"formula": "C", "share_of_atoms": 0.038}], "energy_above_that_mixture_meV_per_atom": 48}, "measured": ["Measured at 298 K: a = 6.339 Å, b = 7.223 Å, c = 10.553 Å, α = 94.17°, β = 100.27° and γ = 97.70° (Portalone and Colapietro, Acta Crystallographica E, 2006; COD 2210798). The relaxed volume is 7.3% smaller. In the measured cell, the relaxed fractional coordinates put every atom but H within 0.10 Å of its measured place, and every H within 0.24 Å. A measured place of H is often rough, above all where it was found with X-rays, which hardly see H and put it too near the atom that it is bonded to.", "Measured: optical gap 4.01 eV.", "Measured: volume 8.80 Å³/atom (100 K, diffraction)."], "notes_on_the_results": {"notes": ["DFT reaches this structure both by itself and after a learned potential has taken the relaxation's first steps. No distortion of lower symmetry was looked for, except any that an order of spins or orbitals brings, so the crystal may be unstable against one.", "Its volume ends 7% smaller than in the measured structure from which it began. The calculation leaves out thermal and zero-point expansion.", "The strongest bonds, judged by their lengths, form separate C₆H₈O₁₄, C₂H₆O₆ and NH₄ groups, and the shortest contact between those is H–O at 1.72 Å. Between atoms other than H it is O–O at 2.69 Å.", "The relaxed crystal is itself among the listed phases, one from the Materials Project, and the Materials Project or the COD lists a sample in its space group.", "No moments survive from a start with parallel spins.", "The band gap is direct, at the zone-boundary point k = (0.5, 0, 0). The conduction bands are as low at the zone-boundary point k = (0.5, 0, −0.5), to within 0.01 eV. Here k is in the reciprocal axes of the conventional cell."]}, "run_times": {"relaxation_and_ground_state": ["The learned potential PET-MAD, first guess at the structure, which DFT may not use (52 atoms): 33 s on 4 vCPUs (AMD EPYC).", "r²SCAN+rVV10 single point, 2 runs (52 atoms, 24 k-points, spin-polarised): 11 to 12 s each on 16 vCPUs.", "r²SCAN+rVV10 relaxation, 5 runs (52 atoms): from 6 s (24 k-points, 2 steps) to 27 s (96 k-points, 2 steps) on 16 vCPUs, summing to 86 s.", "r²SCAN+rVV10 single point with band energies, 3 runs (52 atoms, 24 k-points): from 9 s (bands at 15 k-points) to 17 s (bands at 113 k-points) on 16 vCPUs, summing to 36 s.", "Together these used 41 vCPU-minutes."]}}